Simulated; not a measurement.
{"formula": "InAlSb2", "space_group": "I-42d", "property": "a calculation that gave no result", "of": {"calculation": "a search for hops corrected by DFT", "settings": {"ion": "Al", "by": "vacancy", "directions": 1}}, "method": {"name": "a search for hops corrected by DFT, for the crystal as relaxed in r²SCAN+rVV10", "program": "UPET 0.3.1, and the DFT code"}, "notes": ["The remaining notes are on the crystal's structure and ground state.", "Without spin–orbit coupling, a narrow gap in r²SCAN+rVV10 of a compound of Sb, Te, Hg or Tl can be too wide as well as too narrow.", "With spin–orbit coupling a gap in r²SCAN+rVV10 is usually too narrow, so it needn't be nearer the real one than the gap without."], "structure": {"cell": {"a": 6.335, "c": 12.634}, "sites": [["In", "4a", 0, 0, 0], ["Al", "4b", 0, 0, 0.5], ["Sb", "8d", 0.271, 0.25, 0.125]], "relaxed_in": "r²SCAN+rVV10", "starting_structure": "a calculated one from the Alexandria database"}, "ground_state": {"method": "r²SCAN+rVV10", "program": "dft", "energy_above_hull_meV_per_atom": 0, "magnetic_order": "none"}, "notes_on_the_results": {"notes": ["No barrier is given for Al by vacancies, since DFT didn't settle the saddle in 10 steps from the learned potential's structure. The search ran in the learned potential PET-MAD, in a supercell of 64 atoms that repeats every 12.7 Å, with the crystal's lattice held. The vacancy is made by removing Al³⁺, against a uniform background charge. A real vacancy may take a lower charge than that. Energies are counted from the vacancy's lowest form, and the potential's values, with the same correction for the cell's size, are in brackets. Those come from structures that the potential relaxed and DFT didn't. The hop calculated in r²SCAN+rVV10 is one of 4.47 Å along ⟨201⟩, with its saddle at 1.85 eV (1.47). DFT's steps broke off before they had settled the saddle at 1.85 eV, so that energy is only the last step's, and is no result. The potential's own energies, on structures that it relaxed and DFT didn't, give 1.47 eV. Taken as they stand, DFT's give a path in all three directions at 1.85 eV, which includes −0.01 eV for the cell's size, from structures that the potential relaxed and DFT didn't. That figure comes from a run that broke down, so it is no result. In the supercell the potential has 1.48 eV for the saddle that limits its own easiest path, and on the same structures, with no atom moved, a second potential, PET-OMat, has 1.29 eV."]}, "run_times": {"this_calculation": ["The learned potential PET-MAD, relaxations and nudged elastic bands for a vacancy's hops (63 atoms, at least 1 path, minima and saddles relaxed again with 319 atoms): 2.3 min on 16 vCPUs (AMD EPYC).", "The learned potential PET-MAD, finite-difference Hessian to precondition DFT's steps, 2 runs (63 atoms): 41 to 86 s each on 4 vCPUs (AMD EPYC).", "r²SCAN+rVV10 single point, 14 runs (63 atoms, 1 k-point, charged cell): 8 to 17 s each on 16 vCPUs (AMD EPYC), summing to 3.0 min.", "Together these used 93 vCPU-minutes."]}}